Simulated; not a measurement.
{"formula": "Sr2LaV3O9", "space_group": "C2/m", "property": "band gap", "method": {"name": "HSE06, without phonons or spin–orbit coupling", "program": "dft", "known_error": "In our tests on seven magnetic oxides of Ti or V, HSE06's gap was 0.9 to 2.2 eV wider than the measured one."}, "notes": ["Whether the gap is direct is judged in the zone of the magnetic cell, which is twice as large as the crystal's primitive cell and folds its bands.", "HSE06 can hold up moments and open a false gap in a compound that is really a metal, as many with one d electron or a mixed valence are.", "The remaining notes are on the crystal's structure and ground state.", "r²SCAN+U can choose the wrong magnetic order, or give one to a crystal that really has none.", "With a U, an order of the d orbitals can distort a crystal far more than it really does."], "structure": {"cell": {"a": 9.416, "b": 5.525, "c": 6.722, "beta": 91.05}, "sites": [["Sr", "4i", 0.3333, 0, 0.3314], ["La", "2a", 0, 0, 0], ["V", "2c", 0, 0, 0.5], ["V", "4i", 0.3329, 0, 0.8275], ["O", "2b", 0, 0.5, 0], ["O", "4e", 0.25, 0.25, 0], ["O", "4i", 0.1754, 0, 0.67], ["O", "8j", 0.0761, 0.2457, 0.3239]], "relaxed_in": "r²SCAN+U (U = 1 eV on V)", "starting_structure": "a guess, made by putting other elements into another crystal's structure, and relaxing or resizing it with learned potentials"}, "values": {"band_gap_eV": 1.32, "gap_type": "indirect", "least_direct_gap_eV": 1.43, "sizes_of_the_largest_moments_within_atomic_spheres_μB": {"V": 1.38}}, "ground_state": {"method": "r²SCAN+U", "program": "dft", "energy_above_hull_meV_per_atom": 8, "band_gap_eV": 0.41, "magnetic_order": "antiferromagnetic"}, "notes_on_the_results": {"notes": ["The remaining notes are on the crystal's structure and ground state.", "The crystal's relaxation began in space group P-3m1 with 15 atoms in the primitive cell, and didn't keep that symmetry."]}, "run_times": {"this_property": ["HSE06 single point with band energies (30 atoms, 30 k-points, bands at 5 k-points, spin-polarised): 2.9 min on 16 vCPUs (AMD EPYC)."]}}